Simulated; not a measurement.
{"formula": "ScNb3Mn8", "space_group": "Cm", "property": "Bader charges", "method": {"name": "r²SCAN, with Bader's analysis of the density", "program": "our DFT code", "known_error": "In our tests on over 100 crystals, our DFT code's and VASP's mean charges of an element differed by 0.01 e in the median, and by about 0.3 e at most, in perchlorates, where our DFT code's match a calculation with all the electrons."}, "notes": ["Sites are numbered by element in the order of the structure's list, and are given only where an element's atoms differ by 0.05 e or more.", "A Bader charge is not an oxidation state: in a salt it's usually smaller, and in an alloy it also counts how the atoms share the space.", "Our own script averages the atoms' charges, and gives any maximum of the density on a bond between two like atoms of a non-metal or metalloid to those atoms.", "Electrons between the atoms, as in an electride, count as an atom's unless the density has a maximum there.", "The remaining notes are on the crystal's structure and ground state.", "A non-collinear magnetic order, of which none was calculated, may be lower.", "r²SCAN can give a metal moments that are too large, or that the real one lacks, and can choose the wrong order.", "r²SCAN's large moments on Mn made several metals' volumes over 5% too large in our tests."], "caution": "The crystal's structure or ground state is in some doubt; see the notes after the results.", "values": {"mean_charges_e": {"Sc": 1.48, "Nb": 0.53, "Mn": -0.38}, "charges_of_unlike_sites_e": {"Nb1": 0.52, "Nb2": 0.45, "Nb3": 0.61, "Mn1": -0.4, "Mn2": -0.49, "Mn3": -0.36, "Mn4": -0.34, "Mn5": -0.35, "Mn6": -0.39}, "mean_basin_volumes_Å3": {"Sc": 10.8, "Nb": 17.2, "Mn": 14.8}}, "structure": {"cell": {"a": 8.691, "b": 5.146, "c": 8.105, "beta": 90.3}, "sites": [["Sc", "2a", 0, 0, 0], ["Nb", "2a", 0.0129, 0, 0.3701], ["Nb", "2a", 0.3193, 0, 0.8546], ["Nb", "2a", 0.3268, 0, 0.5047], ["Mn", "2a", 0.4895, 0, 0.1943], ["Mn", "2a", 0.6578, 0, 0.9335], ["Mn", "2a", 0.6698, 0, 0.4344], ["Mn", "2a", 0.8358, 0, 0.6851], ["Mn", "4b", 0.0756, 0.2474, 0.6797], ["Mn", "4b", 0.2523, 0.2467, 0.1826]], "relaxed_in": "r²SCAN", "starting_structure": "a calculated one from the Alexandria database"}, "ground_state": {"method": "r²SCAN", "program": "our DFT code", "energy_above_hull_meV_per_atom": 7, "magnetic_order": "antiferromagnetic"}, "notes_on_the_results": {"notes": ["The remaining notes are on the crystal's structure and ground state.", "The crystal's relaxation began in space group P3m1 with 12 atoms in the primitive cell, and didn't keep that symmetry.", "Against the structure on which the magnetic orders were first compared, the lowest one's relaxation strains the crystal by up to 2.3% and shifts atoms by up to 0.16 Å."]}, "run_times": {"this_property": ["Our DFT code, r²SCAN single point with Bader charges (24 atoms, 240 k-points, spin-polarised): 2.0 min on 16 vCPUs (AMD EPYC)."]}}